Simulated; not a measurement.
{"formula": "HfNb3O6", "space_group": "R-3", "property": "point defect", "of": {"defect": "O vacancy", "site": ["O", "18f", 0.0222, 0.204, 0.6726]}, "method": {"name": "r²SCAN supercell at one k-point, searched from several starting structures in PBEsol, corrected for its size, and set against HSE06's band edges", "program": "VASP 6.6.1, with our DFT code for the band edges and the permittivity, and pydefect 0.10.1 for the correction", "known_error": "Seven anion vacancies' levels were 0.6 eV from measured ones on average; formation energies were 0.5 eV off for Schottky and Frenkel pairs, nearly all in halides, and a like calculation of neutral oxygen vacancies was 0.8 eV off."}, "notes": ["O₂ is taken as no richer than at 1000 K and 1 bar, and all else is at 0 K.", "The remaining notes are on the crystal's structure and ground state.", "The gap in r²SCAN is typically 20 to 30% too narrow, by our tests."], "caution": "Some of these results are doubtful; see the notes after them.", "structure": {"cell": {"a": 8.152, "c": 14.552}, "sites": [["Hf", "6c", 0, 0, 0.2246], ["Nb", "18f", 0.0212, 0.21, 0.4226], ["O", "18f", 0.0222, 0.204, 0.6726], ["O", "18f", 0.0818, 0.5044, 0.8305]], "relaxed_in": "r²SCAN", "starting_structure": "a guess, made by putting other elements into another crystal's structure, and relaxing or resizing it with learned potentials"}, "values": {"host_band_gap_eV": 2.0, "stable_charges": [0, -1, -2], "further_charges_may_be_stable": true, "transition_levels": [{"charges": "0/-1", "above_valence_band_eV": 1.46, "below_conduction_band_eV": 0.54}, {"charges": "-1/-2", "above_valence_band_eV": 1.79, "below_conduction_band_eV": 0.22}], "formation_energy_with_fermi_level_at_valence_band_top_eV": {"+2": 2.29, "0": 1.94, "-1": 3.4, "-2": 5.19}, "formation_energy_with_fermi_level_in_mid_gap_eV": 1.94, "growth_for_these_energies": {"favours_the_defect": "most", "chemical_potentials_from_elements_at_0_K_eV": {"O": -4.22}, "in_equilibrium_with": ["solid HfO₂ from the Materials Project", "solid NbO from the Materials Project"]}, "opposite_growth": {"chemical_potentials_from_elements_at_0_K_eV": {"O": -3.8}, "in_equilibrium_with": ["solid HfO₂ from the Materials Project", "solid NbO₂ from the Materials Project"], "adds_to_formation_energy_eV": 0.42}, "unpaired_electrons": {"0": 0, "-1": 1, "-2": 0}, "capture_of_a_carrier": {"charge_before": -1, "captures": "hole", "zero_phonon_line_eV": 1.46, "relaxation_energy_eV": 0.34, "mean_phonon_energy_meV": 68, "huang_rhys_factor": 5.0, "classical_barrier_to_nonradiative_capture_eV": 0.91, "emission_peak_if_radiative_eV": 1.12, "emission_width_at_300_K_eV": 0.39}}, "ground_state": {"method": "r²SCAN", "program": "our DFT code", "energy_above_hull_meV_per_atom": 0, "magnetic_order": "none"}, "notes_on_the_results": {"notes": ["Charges from +2 to −2 were calculated, in a supercell of 80 atoms whose images lie 10.6 Å apart. There, at one k-point, VASP relaxed eleven defect structures with PBEsol, and then, with r²SCAN, the best at each charge that the defect held. A relaxation stops, often at its first step in the second functional, once it is predicted to gain under 4 meV more in the first or 8 meV in the second, and that gain is counted. One that runs out of steps may have up to 50 meV left. The size correction (after Kumagai and Oba) uses a static permittivity of 12.9 to 13.1 by axis. Of two sites it is on the one that is lowest at a charge of 0, by 0.52 eV in PBEsol. Its other charges were started only there, and on another site its levels may differ.", "Aligned by the mean electrostatic potential, HSE06's valence-band top lies 0.35 eV below r²SCAN's, and its conduction-band bottom 0.37 eV above r²SCAN's, whose gap is 1.29 eV with the supercell's settings. These values leave out spin–orbit coupling, which hardly changes the ground state's gap. Unless it is said below, a deep level stays put while those edges move, so its depth changes by that edge's shift.", "It isn't clear whether one of its orbitals shifts with a band edge from r²SCAN to HSE06, which leaves its donor level (between 1.54 and 2.00 eV below the conduction-band bottom) unsettled.", "At a charge of 0, its 3 nearest Nb (at first 2.11 to 2.30 Å away) move about 0.05 Å inwards, and its nearest Hf (at first 2.18 Å away) moves by under 0.05 Å on average. At a charge of −1, with one unpaired electron and 60% of the atoms' spin on two Nb, its 3 nearest Nb (at first 2.11 to 2.30 Å away) move about 0.05 Å inwards, and its nearest Hf (at first 2.18 Å away) moves by under 0.05 Å on average. At a charge of −2, its 3 nearest Nb (at first 2.11 to 2.30 Å away) move about 0.1 Å inwards, and its nearest Hf (at first 2.18 Å away) moves by under 0.05 Å on average.", "At a charge of −1 the defect can capture a hole from the valence-band top, which frees 1.46 eV. The atoms then move, by 1.2 amu^½ Å in mass-weighted distance, and give 0.34 eV to phonons, so the emission peaks at 1.12 eV. Of that relaxation, 0.13 eV is the correction for the cell's size, mostly for the ions' polarisation beyond it. The motion and its forces are only those within the cell. By the forces that set off that motion, the phonons' mean energy is 68 meV, and so the Huang–Rhys factor is 5.0. That makes the band 0.36 eV wide at half its height in the cold, and 0.39 eV at 300 K. The two states' parabolas cross 0.91 eV up, which is the classical barrier to capture without light. Any error in HSE06's gap passes into these energies. Stiff modes rule the phonons' mean energy, so the Huang–Rhys factor is a lower bound. In our tests in GaN, this method's emission peaks were 0.15 to 0.9 eV too low.", "So near the conduction-band bottom, and at so high a charge, (−1/−2) may not lie in the gap at all, given the error of the correction for the cell's size.", "These further numbers aren't settled. A state at a charge of +1 isn't counted, since a carrier is too loosely held for this method to be trusted on its energy. If it is counted, then by r²SCAN's own states, at +2, +1, 0, −1 and −2, (+1/0) lies 0.11 eV above the valence-band top. A carrier in a wide orbital is counted from its band edge there, and moves with it from r²SCAN to HSE06. The energy of so spread a hole depends on the cell. At its one k-point, the perfect crystal's highest filled level lies 0.11 eV below the valence-band top.", "At a charge of +2, where it isn't stable, the last carriers may be the band's own, which only so small a cell holds near the defect. The level (−1/−2) lies inside r²SCAN's own conduction band, and would leave the gap if it moved with that edge to HSE06's. By this method, the last electron at a charge of −2 is bound hardly more deeply, if at all, than one that traps itself in the perfect crystal, which gains perhaps 0.27 eV with its self-interaction avoided. So it may belong or pass to the host, and that charge may not be stable."]}, "run_times": {"this_property": ["Our DFT code, r²SCAN single point (20 atoms, 50 k-points): 10 s on 4 vCPUs (Intel Xeon).", "Our DFT code, HSE06 single point with band energies (20 atoms, 4×4×4 k-mesh, bands at 1 k-point): 80 s on 16 vCPUs (Intel Xeon).", "Our DFT code, r²SCAN single point with band energies (20 atoms, 81 k-points, bands at 4 k-points): 19 s on 4 vCPUs (Intel Xeon).", "Our DFT code, r²SCAN DFPT Γ-point phonons, permittivity and Born charges with their ground state (20 atoms, 80 k-points, 6×6×6 k-mesh for the field's response in a reduced basis): 13 min on 16 vCPUs (Intel Xeon).", "pydefect, finite-size charge corrections, 13 runs: 2 to 3 s each on 4 vCPUs (AMD EPYC), summing to 34 s.", "Its runs, timed or not, include those on the perfect crystal, and any on an element, but not those behind its hull of competing phases."]}}